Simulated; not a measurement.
{"formula": "SrCaSn2O6", "space_group": "Pmn2_1", "property": "surface energy and band edges", "of": {"face": "(1 0 0)", "terminations": ["SrCaO2, with 2 O at 1.63 Å beneath it as cut", "2 O, with 2 Sn at 0.37 Å beneath it as cut"]}, "method": {"name": "r²SCAN on a slab, with HSE06 for the band edges that are marked so", "program": "dft", "known_error": "In our tests on ten faces, ionisation energies were on average 0.4 eV off in HSE06 and 0.8 in r²SCAN, and up to 1.1 and 1.7 too low (MgO), and seven faces' affinities 0.3 and 0.4 eV off on average, and up to 0.9 and 1.2; the surface energy is untested."}, "notes": ["The band edges are the crystal's own, and leave out the face's states in the gap, which either side may hold.", "The slab's two sides differ, so its energy and stress are their means, and any pair of numbers is in the order of the terminations.", "The slab is bare and stoichiometric. A learned potential (PET-OMat) chose its cut and starting positions, from which r²SCAN relaxed it, with its middle held. A reconstruction may have been missed.", "The values leave out spin–orbit coupling.", "The remaining notes are on the crystal's structure and ground state.", "The gap in r²SCAN is typically 20 to 30% too narrow, by our tests."], "values": {"mean_surface_energy_J_per_m2": 1.34, "ionisation_energy_eV": [4.73, 6.47], "electron_affinity_eV": [1.82, 3.56], "ionisation_energy_hse06_eV": [5.47, 7.12], "electron_affinity_hse06_eV": [1.64, 3.29], "filled_surface_states_above_valence_top_eV": 0.15, "empty_surface_states_below_conduction_bottom_eV": 0.96, "mean_tensile_surface_stress_averaged_over_directions_N_per_m": 1.9, "outer_atoms_move_out_from_slab_middle_A": [{"Sr": -0.07, "Ca": -0.28, "O": 0.0}, {"O": -0.06}]}, "structure": {"cell": {"a": 7.989, "b": 5.718, "c": 5.622}, "sites": [["Sr", "2a", 0, 0.218, 0], ["Ca", "2a", 0, 0.698, 0.4785], ["Sn", "4b", 0.2493, 0.7526, 0.9925], ["O", "2a", 0, 0.2821, 0.5675], ["O", "2a", 0, 0.7719, 0.8938], ["O", "4b", 0.2009, 0.9524, 0.2926], ["O", "4b", 0.2068, 0.4676, 0.2087]], "relaxed_in": "r²SCAN", "starting_structure": "a calculated one from the Open Quantum Materials Database", "slab": {"atoms": 60, "thickness_A": 24.0, "surface_cell": {"a": 5.62, "b": 5.72, "gamma": 90.0}}}, "ground_state": {"method": "r²SCAN", "program": "dft", "energy_above_hull_meV_per_atom": 10, "magnetic_order": "none"}, "notes_on_the_results": {"notes": ["The cut breaks 9.3 Ca–O (2.40 to 2.84 Å), 9.3 Sr–O (2.48 to 2.83 Å) and 6.2 Sn–O (2.06 to 2.07 Å) bonds per nm², for the two new faces together."]}, "run_times": {"this_property": ["The learned potential PET-OMat, first guess at the structure, which DFT may not use (20 atoms): 9 s on 4 vCPUs (Intel Xeon).", "The learned potential PET-OMat, screening and relaxations of candidate slabs, 4 runs (at most 128 atoms): from 93 s (1 face) to 9.6 min (12 faces) on 16 vCPUs (AMD EPYC), summing to 16 min.", "r²SCAN single point, 10 runs (cell with vacuum): from 18 s (40 atoms, 9 k-points) to 53 s (100 atoms, 12 k-points) on 16 vCPUs, summing to 5.3 min.", "r²SCAN single point, 8 runs: from 17 s (20 atoms, 72 k-points) to 54 s (40 atoms, 12 k-points, cell with vacuum) on 4 vCPUs (AMD EPYC), summing to 4.1 min.", "r²SCAN relaxation in a fixed cell, 8 runs (cell with vacuum): from 22 s (40 atoms, 9 k-points, 6 steps) to 65 s (100 atoms, 6 k-points, 8 steps) on 16 vCPUs, summing to 4.4 min.", "r²SCAN single point with band energies, 4 runs (cell with vacuum): from 43 s (60 atoms, 12 k-points, bands at 22 k-points) to 2.3 min (100 atoms, 12 k-points, bands at 18 k-points) on 16 vCPUs (AMD EPYC), summing to 6.0 min.", "r²SCAN single point with band energies, 2 runs (20 atoms, bands at 1 k-point): 13 s (32 k-points) and 15 s (36 k-points) on 4 vCPUs (AMD EPYC).", "HSE06 single point with band energies (20 atoms, 32 k-points, bands at 1 k-point): 26 s on 16 vCPUs (AMD EPYC).", "HSE06 single point, 4 runs (cell with vacuum): from 51 s (40 atoms, 6 k-points) to 2.1 min (60 atoms, 6 k-points) on 16 vCPUs (AMD EPYC), summing to 5.0 min.", "Together these used 10 vCPU-hours.", "These runs were for 5 cuts of its faces together."]}}